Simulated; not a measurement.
{"formula": "Na2MnPd2O6", "space_group": "C2/m", "property": "effective masses", "method": {"name": "r²SCAN+U without spin–orbit coupling or phonons, as the bare bands' conductivity masses, averaged over each edge's carriers at 300 K", "program": "The DFT code and BoltzTraP2 26.3.1"}, "notes": ["A carrier's mass is the harmonic mean over directions.", "The distance to the next band is the least at one k-point, among the states within 0.1 eV of the edge.", "The moments are held in their order, which a real crystal may have lost at 300 K. Another order, even of nearly the same energy, can halve or double a heavy mass.", "These masses can depend strongly on the U, and with the same U two codes differed by a quarter in one of our tests. Real carriers in such a crystal may hop as small polarons, which are left out.", "The remaining notes are on the crystal's structure and ground state.", "In our tests on oxides of divalent Mn or Ni, the gap in r²SCAN with a U was mostly too narrow, by up to 1.8 eV.", "r²SCAN+U can choose the wrong magnetic order, or give one to a crystal that really has none."], "caution": "Some of these results are doubtful; see the notes after them.", "values": {"electron_mass_mₑ": 1.8, "electron_masses_by_direction_mₑ": {"normal to the bc plane": 1.4, "along b": 1.6, "along c": 2.9}, "electron_density_of_states_mass_mₑ": 2.5, "effective_density_of_conduction_states_at_300_K_per_cm3": 1e+20, "distance_to_the_next_conduction_band_of_its_spin_eV": 0.06, "hole_mass_mₑ": 7.7, "hole_masses_by_direction_mₑ": {"at 6° from a": 3.5, "across that direction": 19}, "hole_density_of_states_mass_mₑ": 10, "effective_density_of_valence_states_at_300_K_per_cm3": 8.5e+20, "distance_to_the_next_valence_band_of_its_spin_eV": 0.32}, "structure": {"cell": {"a": 5.262, "b": 9.307, "c": 5.693, "beta": 108.08}, "sites": [["Na", "4g", 0, 0.1637, 0], ["Mn", "2c", 0, 0, 0.5], ["Pd", "4h", 0, 0.3349, 0.5], ["O", "4i", 0.2783, 0, 0.3027], ["O", "8j", 0.2373, 0.1788, 0.6972]], "relaxed_in": "r²SCAN+U (U = 1.7 eV on Mn)", "starting_structure": "a calculated one from the Alexandria database"}, "ground_state": {"method": "r²SCAN+U", "program": "dft", "energy_above_hull_meV_per_atom": 107, "magnetic_order": "antiferromagnetic"}, "notes_on_the_results": {"notes": ["The gap of these bands, 0.13 eV, is well under HSE06's, 1.07, but HSE06 can overstate the gaps of such compounds, so either may be the nearer.", "The real crystal may be a metal, without these band edges.", "The magnetic cell is twice as large as the crystal's primitive cell. That folds the bands, so the next band can be the same one, brought from another wavevector."], "on_the_method": {"known_error": "We have no test on magnets or on bands as narrow as its holes', whose masses depend strongly on the functional and the U, and whose real carriers often hop as small polarons."}}, "run_times": {"this_property": ["r²SCAN+U single point with band energies, 6 runs (22 atoms, 384 k-points, spin-polarised): from 51 s (bands at 320 k-points) to 2.4 min (bands at 300 k-points) on 16 vCPUs, summing to 9.8 min.", "BoltzTraP2, band interpolation and Boltzmann transport (22 atoms, 12 bands, 644 irreducible k-points): 12 s on 4 vCPUs (Intel Xeon).", "Together these used 2.6 vCPU-hours."]}}